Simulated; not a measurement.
{"formula": "La5InSn2", "space_group": "I4/mcm", "property": "phonon-limited electrical resistivity", "method": {"name": "An attempt at harmonic phonons and their coupling to each spin's electrons by linear response in PBEsol, without spin–orbit coupling", "program": "dft", "known_error": "It leaves out magnons and disorder of the spins, and in our tests it gave 0.24 to 0.79 times the measured resistivities of seven magnets that are ordered at 300 K, and Fe's current a polarisation of 21%, against 77% measured in a film (arXiv:2412.20531)."}, "notes": ["It's in PBEsol since we don't run r²SCAN's linear response on magnets.", "The remaining notes are on the crystal's structure and ground state.", "r²SCAN can give a metal moments that are too large, or that the real one lacks, and can choose the wrong order."], "caution": "The crystal's structure or ground state is in some doubt; see the notes after the results.", "values": {"resistivity_300K_microohm_cm": null}, "structure": {"cell": {"a": 12.853, "c": 6.41}, "sites": [["La", "4b", 0, 0.5, 0.25], ["La", "16k", 0.0864, 0.2191, 0], ["In", "4a", 0, 0, 0.25], ["Sn", "8h", 0.1598, 0.6598, 0]], "relaxed_in": "r²SCAN", "starting_structure": "a guess, made by putting other elements into another crystal's structure, and relaxing or resizing it with learned potentials"}, "ground_state": {"method": "r²SCAN", "program": "dft", "energy_above_hull_meV_per_atom": 0, "magnetic_order": "ferromagnetic", "kind_of_order_is_decided_in_this_method": false}, "notes_on_the_results": {"notes": ["No value is given. PBEsol loses its moments, so the response would be of another state than the ground state's. Either state may be the real one.", "The remaining notes are on the crystal's structure and ground state.", "Learned potentials relaxed some other structures of this formula and put them higher, and DFT didn't calculate them, so one may still be lower.", "The magnetic order is undecided, since the lowest states are too close to rank with confidence."]}, "run_times": {"this_property": ["PBEsol single point, 2 runs (16 atoms): 36 s (24 k-points, spin-polarised) and 75 s (180 k-points) on 4 vCPUs (Intel Xeon).", "PBEsol single point (16 atoms, 180 k-points, spin-polarised): 24 s on 16 vCPUs (Intel Xeon).", "PBEsol relaxation (16 atoms, 81 k-points, spin-polarised, 6 steps): 31 s on 16 vCPUs (AMD EPYC).", "Together these used 22 vCPU-minutes."]}}